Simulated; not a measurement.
{"formula": "Rb2NaNiBr6", "space_group": "R-3m", "property": "electric field gradients and quadrupole couplings", "method": {"name": "r²SCAN+U+rVV10 (U = 2.4 eV on Ni)", "program": "our DFT code", "known_error": "In our tests on 74 crystals, none a known magnet or with a U, 83 quadrupole couplings lay typically 10% from the measured ones, but small ones can be far off, and in four salts with nearly degenerate d orbitals Fe's Mössbauer splittings were mostly 1.6 to 3 times too large."}, "notes": ["The gradients are for atoms at rest. Vzz is the tensor's principal value of largest size. A coupling is the size of eQVzz/h, for the isotope's tabulated quadrupole moment Q (Stone, IAEA, INDC(NDS)-0833, 2021).", "The gradient at Ni is less sure than the known error says. In our repeats of gradients over 0.3 × 10²¹ V/m² that passed our other checks, our DFT code's and VASP's sizes differed by over a quarter at 17 of 48 sites of Ni and 12 of 44 of Ir, against 4% of all others.", "The gradients are those of the magnetic state, whose order, uneven filling of the orbitals or slight distortion can give a site a gradient or an asymmetry that the structure's symmetry forbids. Where it makes a site's atoms differ, the largest is given. An NQR line leaves out the hyperfine field of that order, which would split it.", "The remaining notes are on the crystal's structure and ground state.", "r²SCAN+U+rVV10 can choose the wrong magnetic order, or give one to a crystal that really has none."], "caution": "Some of these results are doubtful; see the notes after them.", "structure": {"cell": {"a": 7.357, "c": 19.123}, "sites": [["Rb", "6c", 0, 0, 0.2499], ["Na", "3a", 0, 0, 0], ["Ni", "3b", 0, 0, 0.5], ["Br", "18h", 0.1592, 0.8408, 0.577]], "relaxed_in": "r²SCAN+U+rVV10 (U = 2.4 eV on Ni)", "starting_structure": "a calculated one from the Alexandria database"}, "values": {"sites": {"Rb": {"Vzz_1e21_V_per_m2": 0.92, "asymmetry": 0.0, "isotope": "87Rb", "quadrupole_coupling_size_MHz": 2.97, "highest_NQR_line_MHz": 1.49}, "Na": {"Vzz_1e21_V_per_m2": -0.15, "asymmetry": 0.0, "isotope": "23Na", "quadrupole_coupling_size_MHz": 0.366, "highest_NQR_line_MHz": 0.183}, "Ni": {"Vzz_1e21_V_per_m2": 0.07, "asymmetry": 0.0, "isotope": "61Ni", "quadrupole_coupling_size_MHz": 0.286, "highest_NQR_line_MHz": 0.143}, "Br": {"Vzz_1e21_V_per_m2": 25.1, "asymmetry": 0.01, "Vzz_axis": "at 13° to its shortest bond (to Ni)", "isotope": "79Br", "quadrupole_coupling_size_MHz": 187, "highest_NQR_line_MHz": 93.6}}}, "ground_state": {"method": "r²SCAN+U+rVV10", "program": "our DFT code", "energy_above_hull_meV_per_atom": 91, "magnetic_order": "antiferromagnetic"}, "notes_on_the_results": {"notes": ["Among the atoms of Br, Vzz lies along 3 different directions.", "By Löwdin's projections, Br's p orbital along the axis of Vzz holds 1.72 electrons, and the two across it 1.93 each on average. These counts move charge from anions to cations, so they compare only between sites with like neighbours, and to about 0.03 electron. In our tests such counts followed large changes of a gradient, but not always those of about 10%.", "At Rb, Na and Ni, a coarser mesh of k-points may change the gradient by up to a quarter, or by 0.04 × 10²¹ V/m² where it is small.", "The remaining notes are on the crystal's structure and ground state.", "The crystal's relaxation began in space group Fm-3m with 10 atoms in the primitive cell, and didn't keep that symmetry.", "Against the structure on which the magnetic orders were first compared, the lowest one's relaxation strains the crystal by up to 4.0%.", "The electrons with a U may settle in several states, and this is the lowest that a search found in this cell.", "The crystal comes out as a metal with its U, which suits insulators: a U favours moments, and an order of charges or orbitals that would open a gap can be missed."]}, "run_times": {"this_property": ["Our DFT code, r²SCAN+U+rVV10 single point with electric field gradients, 2 runs (20 atoms, spin-polarised): 38 s (196 k-points) and 1.8 min (392 k-points) on 16 vCPUs (Intel Xeon).", "Our DFT code, r²SCAN+U+rVV10 single point (20 atoms, 256 k-points, spin-polarised): 56 s on 16 vCPUs (Intel Xeon).", "Together these used 54 vCPU-minutes."]}}